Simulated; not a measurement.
{"formula": "Fe4Ti2O9", "space_group": "P-1", "property": "relaxed structure and formation energy", "method": {"name": "r²SCAN+U (U = 2.5 eV on Fe and 1.4 eV on Ti)", "program": "dft", "known_error": "On oxides and halides with a U in our tests, it missed measured formation enthalpies by 0.03 eV per atom and volumes by 1% on average. Its competing phases and elements may have used any of our builds. Put on one zero, their energies agreed within 0.13 meV per atom in nine of ten, but about one magnetic run in fifty ended in another state."}, "notes": ["A learned potential took the relaxation's first steps, and DFT finished it. No distortion of lower symmetry was looked for, except any that an order of spins or orbitals brings, so the crystal may be unstable against one.", "The hull is built from a list of measured and predicted phases of these elements, in the same method. Most of those were relaxed by a learned potential and then loosely by DFT, which in a few left the potential's cell as it was.", "The energies of the metals with a U, and of O₂, F₂ and Cl₂, each have a shift that is fitted to measured formation enthalpies.", "A label such as Fe1 counts that element's sites, in the structure's order.", "The formation energy is relative to Fe's fitted energy, Ti's fitted energy and O₂'s fitted energy.", "In our tests on oxides, the gap in r²SCAN with a U missed measured ones by 0.5 eV on average, and was about as often too wide as too narrow.", "r²SCAN+U can choose the wrong magnetic order, or give one to a crystal that really has none."], "caution": "Some of these results are doubtful; see the notes after them.", "values": {"formation_energy_eV_per_atom": -2.278, "energy_above_hull_meV_per_atom": 18, "band_gap_eV": 0.97, "gap_is_direct": false, "least_direct_gap_eV": 1.01, "density_g_per_cm3": 4.91, "volume_Å3_per_atom": 10.44, "magnetic_order": "ferrimagnetic", "kind_of_order_is_decided_in_this_method": true, "net_moment_μB_per_formula_unit": 8.0, "dimensions_of_bonding": 3, "is_polar": false, "nearest_neighbours_Å": {"Ti–O": 1.86, "Fe–O": 1.93}, "neighbours": {"Fe1 and Fe3": "6 O at 1.99 to 2.25 Å [FeO₆ octahedron, uneven bonds, angles 75 to 106°]", "Fe2 and Fe4": "6 O at 1.93 to 2.23 Å [FeO₆ octahedron, uneven bonds, angles 75 to 103°]", "Ti1 and Ti2": "6 O at 1.86 to 2.17 Å [TiO₆ octahedron, uneven bonds, angles 77 to 104°]", "O1": "3 Fe (1 at 1.93, 1 at 1.99 and 1 at 2.22 Å) and 1 Ti at 2.03 Å", "O2 and O9": "3 Fe at 1.93 to 2.08 Å and 1 Ti at 2.06 to 2.13 Å", "O3": "2 Ti at 1.91 and 2.17 Å and 2 Fe at 2.00 and 2.20 Å", "O4, O5 and O6": "1 Ti at 1.86 to 1.89 Å and 3 Fe at 1.99 to 2.25 Å", "O7 and O8": "2 Ti at 1.89 to 2.08 Å and 2 Fe at 2.07 to 2.23 Å"}, "shortest_distances_of_other_pairs_Å": {"Fe–Fe": 2.9, "Fe–Ti": 2.91, "Ti–Ti": 2.98}, "lowest_mixture_of_other_formulas": [{"formula": "FeTiO3", "space_group": "P-1", "share_of_atoms": 0.667, "formation_energy_eV_per_atom": -2.592, "structure_is_from": "the Materials Project"}, {"formula": "Fe2O3", "space_group": "R-3c", "share_of_atoms": 0.333, "formation_energy_eV_per_atom": -1.703, "structure_is_from": "the Materials Project"}], "energy_above_that_mixture_meV_per_atom": 18}, "structure": {"cell": {"a": 5.083, "b": 5.449, "c": 11.671, "alpha": 97.22, "beta": 102.28, "gamma": 90.05}, "sites": [["Fe", "2i", 0.0527, 0.339, 0.0984], ["Fe", "2i", 0.1148, 0.8315, 0.2357], ["Fe", "2i", 0.2791, 0.9967, 0.575], ["Fe", "2i", 0.3768, 0.6788, 0.7603], ["Ti", "2i", 0.2211, 0.5164, 0.4288], ["Ti", "2i", 0.4581, 0.1619, 0.9023], ["O", "2i", 0.0577, 0.8455, 0.395], ["O", "2i", 0.1189, 0.9181, 0.8303], ["O", "2i", 0.1307, 0.6324, 0.6002], ["O", "2i", 0.2014, 0.6887, 0.0723], ["O", "2i", 0.236, 0.406, 0.8328], ["O", "2i", 0.2979, 0.4848, 0.2784], ["O", "2i", 0.3976, 0.1814, 0.0573], ["O", "2i", 0.4473, 0.2659, 0.4934], ["O", "2i", 0.4686, 0.9891, 0.2587]], "relaxed_in": "r²SCAN+U (U = 2.5 eV on Fe and 1.4 eV on Ti)", "before_relaxation": {"source": "a calculated one from the Materials Project", "space_group": "P-1", "cell": {"a": 5.145, "b": 5.516, "c": 11.665, "alpha": 97.41, "beta": 102.65, "gamma": 91.14}, "sites": [["Fe", "2i", 0.05, 0.3419, 0.0965], ["Fe", "2i", 0.1184, 0.8324, 0.2364], ["Fe", "2i", 0.2793, 0.989, 0.568], ["Fe", "2i", 0.3784, 0.6834, 0.7637], ["Ti", "2i", 0.2199, 0.5101, 0.4268], ["Ti", "2i", 0.4524, 0.1657, 0.903], ["O", "2i", 0.0603, 0.8359, 0.3956], ["O", "2i", 0.1212, 0.9233, 0.8326], ["O", "2i", 0.1339, 0.6412, 0.6023], ["O", "2i", 0.199, 0.6908, 0.0695], ["O", "2i", 0.2384, 0.408, 0.8335], ["O", "2i", 0.2897, 0.4729, 0.2739], ["O", "2i", 0.3989, 0.1834, 0.0591], ["O", "2i", 0.4389, 0.27, 0.4981], ["O", "2i", 0.4767, 0.986, 0.2618]]}}, "notes_on_the_results": {"notes": ["Through its 6 O, each Fe shares faces with 0 to 1 Fe and 0 to 1 Ti, edges with 0 to 3 Fe and 0 to 3 Ti, and corners with 2 to 9 Fe (Fe–O–Fe 116 to 138°) and 0 to 7 Ti. Through its 6 O, Ti1 shares a face with 1 Fe, edges with 1 Fe and 2 Ti, and corners with 9 Fe. Through its 6 O, Ti2 shares a face with 1 Fe, edges with 2 Fe and 1 Ti, and corners with 9 Fe.", "No other structure of this formula was found to lie lower.", "Occupations of the d shells' natural orbitals, out of 1 for each spin, with U = 2.5 eV on Fe and 1.4 eV on Ti: Fe1, majority 1.00 × 2, 0.99 × 2, 0.98 and minority 0.95, 0.13, 0.09, 0.04 × 2; Fe2, majority 1.00 × 3, 0.99 × 2 and minority 0.26, 0.25, 0.12, 0.11, 0.10; Fe3, majority 1.00 × 2, 0.99 × 2, 0.98 and minority 0.91, 0.14, 0.09, 0.04 × 2; Fe4, majority 1.00 × 3, 0.99 × 2 and minority 0.27, 0.21, 0.16, 0.11, 0.09. Other sites are left out.", "The electrons with a U may settle in several states, and this is the lowest that a search found in this cell.", "The band gap is indirect, from the zone-boundary point k = (0, 0.5, 0) to a point near k = (0.27, 0.31, −0.27). Both edges of the gap belong to the minority spin. The least direct gap within one spin lies at a point near k = (0, 0.4, 0.23). Here k is in the reciprocal axes of the conventional cell."]}, "run_times": {"relaxation_and_ground_state": ["The learned potential PET-OMat, first guess at the structure, which DFT may not use (30 atoms): 16 s on 4 vCPUs (AMD EPYC).", "r²SCAN+U single point, 68 runs: from 7 s (30 atoms, 60 k-points, light settings) to 9.3 min (60 atoms, 36 k-points, spin-polarised, light settings) on 16 vCPUs, summing to 75 min.", "r²SCAN+U search for the lowest filling of the orbitals, 2 runs (30 atoms, 9 k-points, spin-polarised, light settings): 7.9 to 28 min each on 4 vCPUs (Intel Xeon).", "r²SCAN+U relaxation, 3 runs (spin-polarised): from 57 s (30 atoms, 60 k-points, 8 steps) to 1.9 min (60 atoms, 30 k-points, 7 steps) on 16 vCPUs (AMD EPYC), summing to 4.7 min.", "r²SCAN+U single point with band energies, 2 runs (30 atoms, 160 k-points, spin-polarised): 77 s (bands at 215 k-points) and 91 s (bands at 38 k-points) on 16 vCPUs.", "Together these used 25 vCPU-hours."]}}